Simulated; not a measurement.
{"material": "amorphous SiO₂/largely crystalline HfO₂ with an oxide layer of 75% Ta and 25% Cs", "family": "dipole layers between amorphous silica and largely crystalline hafnia", "design": {"dopant": "Ta", "codopant": "Cs", "share": 25}, "added_cations_1e14_per_cm2": {"Cs": 1.81, "Ta": 5.44}, "method": "Learned potentials made this structure. NEP89 quenched the two films, and PET-MAD relaxed them, and then, with every mass set to 25 u, melted the middle of the stack at 5000 K, held it at 3200 K for 4.5 ps, cooled it to 1400 K in 9 ps and then to 100 K, and relaxed it. r²SCAN at 500 eV (PAW, Γ point, dipole correction) then relaxed it for up to 12 steps, towards 0.12 eV/Å. Atoms tagged 0 stayed where the potentials put them, and those tagged 2 moved as one body. The undoped stacks' and crystalline oxides' values were calculated beforehand in the DFT code, with the same PAW files. A threshold shift is the vacuum step of a blank, which is the same stack with a layer of HfO₂, less this stack's.", "check_against_measurements": "This method missed its check: for six elements, differences between mean shifts were 0.32 V off, where 0.25 was allowed and predicting no change gives 0.44. That supports a large change's direction, and not its size. The other quantities are unchecked. No measured shift was compared for Cs.", "limits": "There is no silicon channel, gate metal or fixed charge, and the layer was put at the interface by hand. The potentials have no explicit long-range electrostatics. PET-MAD's energies favour large dipoles more than r²SCAN's do, so it probably exaggerates differences between layers. The slab's free faces can set its gap. The melt's height is fixed by an assumed volume for each oxide, which the added thickness mostly repeats.", "note": "This is one small glass. Its step scatters from glass to glass by 0.6 to 1.2 V, depending on the layer, so only the mean of many is a prediction. A state's shares are as the DFT code divides it among the atoms, and another division would give other shares.", "zero_of_the_shifts": "The blank only adds HfO₂ to HfO₂, which should shift nothing, yet its vacuum step lies 0.26 ± 0.05 V from that of the stack with no layer, for an unknown cause. So the zero of these shifts is unsure by about that much, and those from the blank were mostly more negative than the measured ones.", "threshold_shift_of_all_cells_V": {"mean": -0.837, "standard_error": 0.093, "cells": 128, "mean_from_the_stack_with_no_layer": -0.572}, "r2SCAN": {"vacuum_step_hafnia_less_silica_eV": 0.753, "slab_gap_eV": 3.246, "highest_filled_state_shares": {"O": 0.96, "Si": 0.0, "Hf": 0.04, "Ta": 0.0, "Cs": 0.0}, "lowest_empty_state_shares": {"O": 0.59, "Si": 0.4, "Hf": 0.0, "Ta": 0.0, "Cs": 0.01}, "threshold_shift_V": -1.719, "largest_force_left_eV_per_angstrom": 0.097, "dopants": {"Cs": {"effective_coordination_number": 6.97, "oxygen_bond_angstrom": 3.161, "share_of_its_oxygens_on_Si": 0.65, "share_of_its_oxygens_on_Hf": 0.29}, "Ta": {"effective_coordination_number": 4.99, "oxygen_bond_angstrom": 1.942, "share_of_its_oxygens_on_Si": 0.17, "share_of_its_oxygens_on_Hf": 0.61}}, "Si_O_Si_bridges": 45, "oxygens_on_one_Si": 6, "O_O_bonds": 0}, "HSE06_on_that_structure": {"vacuum_step_hafnia_less_silica_eV": 0.746, "slab_gap_eV": 4.145}, "structure_from_the_learned_potentials": {"cell_angstrom": [10.5, 10.5, 30.0], "elements": "O Si Si Si O O O Si O O O O O O O Si O O Si Si O O Si O O Si O O Si O Si O Si O Si O O O Si O O O O O Si Si O O O Si O O O O Si O O Si O O O O O Si O Si O Si Si Si O O O O Hf O O O Hf Hf O Hf O Hf Hf O O Hf O O O O Hf O O O O Hf Hf O O O Hf O O Hf O O O O Hf O Hf Hf O O Hf Hf Hf O O O O O O O O O Hf O O Hf Hf Hf Hf O O O O Hf O O O O Ta O O Cs O Cs O O O Ta O Ta O O O Ta Ta O O O O Ta O O", "tags": "000101011001010100111011011100010111100000010000100101010111101011000101121212111112222212121112122222221121222112121211212212111121221211222111111111111111111111111111", "positions_angstrom": [[7.743, 0.365, 5.624], [9.655, 6.299, 8.243], [7.18, 1.645, 6.499], [4.108, 6.936, 11.155], [1.966, 5.513, 5.826], [2.75, 3.99, 9.748], [10.245, 7.582, 7.458], [1.922, 8.828, 10.252], [1.093, 10.058, 10.892], [6.762, 8.245, 5.43], [7.498, 1.3, 8.077], [10.362, 1.775, 10.89], [8.402, 5.485, 7.592], [0.313, 3.777, 16.434], [0.429, 5.288, 8.165], [8.298, 8.966, 13.205], [3.124, 0.401, 6.851], [3.268, 7.054, 7.589], [9.929, 7.358, 11.031], [10.438, 4.715, 12.459], [7.749, 1.845, 11.404], [9.973, 4.476, 5.873], [2.776, 4.214, 11.352], [2.642, 1.491, 10.748], [5.882, 6.712, 7.417], [5.7, 7.576, 13.719], [4.849, 8.94, 13.908], [7.137, 10.12, 10.186], [1.796, 0.036, 7.721], [5.55, 1.588, 6.3], [4.544, 6.226, 8.175], [0.841, 7.646, 10.292], [3.195, 3.532, 8.267], [9.118, 6.69, 9.741], [9.224, 2.308, 11.901], [7.267, 10.181, 12.762], [9.453, 2.019, 13.462], [1.057, 1.199, 8.615], [6.973, 10.341, 8.626], [4.412, 6.795, 5.29], [4.245, 4.676, 7.793], [9.366, 8.758, 5.438], [4.045, 2.17, 8.376], [7.845, 3.605, 15.484], [7.913, 9.271, 6.019], [8.308, 4.665, 6.195], [7.144, 5.593, 5.392], [2.264, 9.379, 8.766], [9.215, 3.929, 11.704], [2.872, 6.86, 6.011], [5.365, 10.351, 8.268], [4.782, 6.444, 9.744], [7.734, 9.245, 7.668], [3.344, 8.326, 10.853], [6.051, 6.814, 5.805], [1.299, 4.015, 11.941], [7.751, 3.126, 6.169], [6.8, 0.528, 11.498], [9.132, 8.52, 11.839], [2.687, 0.397, 17.812], [0.274, 10.151, 17.656], [1.903, 3.441, 7.255], [5.489, 6.531, 14.948], [0.908, 4.65, 6.732], [10.246, 6.253, 12.142], [3.763, 1.557, 11.934], [0.64, 10.018, 6.75], [0.274, 8.526, 6.258], [4.538, 0.976, 7.418], [1.15, 1.05, 10.277], [1.712, 7.989, 5.62], [7.314, 7.746, 13.627], [6.367, 6.594, 20.322], [2.226, 5.742, 22.888], [7.152, 0.423, 19.241], [10.199, 2.247, 22.682], [0.881, 7.428, 21.125], [2.227, 9.243, 22.891], [4.706, 2.048, 20.624], [3.573, 4.116, 17.746], [0.553, 0.48, 20.982], [10.34, 5.723, 20.578], [10.338, 4.486, 14.032], [3.692, 9.241, 24.289], [6.357, 0.498, 23.187], [7.472, 2.25, 22.889], [4.944, 5.748, 22.704], [6.357, 7.496, 23.187], [7.612, 0.426, 17.256], [4.987, 0.495, 24.661], [4.037, 5.964, 18.641], [7.802, 3.998, 24.705], [7.432, 7.809, 19.016], [8.574, 1.892, 19.642], [1.016, 3.991, 21.08], [7.469, 9.248, 22.892], [9.02, 4.15, 20.667], [3.692, 2.241, 24.289], [8.949, 2.246, 24.269], [10.241, 7.497, 24.636], [7.801, 0.499, 24.704], [10.198, 5.746, 22.682], [3.691, 5.742, 24.286], [4.944, 9.247, 22.706], [0.491, 5.431, 18.678], [7.186, 5.448, 16.421], [2.544, 7.491, 24.705], [6.266, 7.006, 17.412], [2.544, 3.992, 24.704], [4.988, 7.493, 24.662], [1.112, 0.492, 23.17], [6.302, 0.82, 21.091], [10.366, 2.386, 20.538], [1.112, 3.991, 23.167], [5.84, 9.243, 19.337], [2.544, 0.491, 24.71], [7.412, 3.576, 19.66], [8.949, 5.745, 24.269], [9.104, 9.894, 16.487], [3.76, 3.679, 19.759], [10.242, 3.993, 24.638], [5.988, 3.959, 21.049], [10.24, 0.496, 24.637], [4.988, 3.995, 24.663], [3.834, 7.575, 20.85], [4.945, 2.248, 22.706], [1.844, 8.95, 19.325], [3.809, 8.487, 17.935], [10.486, 9.104, 20.384], [2.506, 5.528, 16.649], [2.227, 2.24, 22.891], [4.329, 6.8, 16.74], [1.112, 7.493, 23.167], [8.948, 9.246, 24.269], [4.672, 5.707, 20.522], [7.471, 5.747, 22.89], [3.678, 0.342, 20.474], [5.165, 4.603, 16.698], [7.802, 7.496, 24.704], [6.357, 3.997, 23.188], [10.197, 9.246, 22.682], [7.604, 4.761, 18.176], [5.937, 2.174, 18.956], [1.918, 8.56, 13.136], [1.296, 1.545, 17.177], [3.123, 8.175, 15.709], [5.265, 1.054, 11.48], [6.824, 4.261, 10.01], [3.844, 3.204, 12.092], [5.488, 1.567, 15.572], [8.55, 9.59, 19.812], [0.809, 7.638, 16.894], [3.337, 0.726, 13.233], [0.468, 5.735, 16.896], [3.144, 5.75, 11.648], [2.955, 9.482, 14.172], [8.483, 8.315, 17.392], [5.298, 7.021, 12.223], [10.102, 1.429, 16.002], [9.581, 3.081, 15.134], [2.018, 9.117, 17.207], [1.817, 10.291, 15.559], [9.084, 9.459, 14.501], [9.182, 5.904, 16.252], [0.819, 2.327, 18.762], [3.822, 9.079, 19.801], [9.133, 7.184, 19.953], [2.741, 2.657, 16.653]]}, "structure_after_r2SCAN": {"cell_angstrom": [10.5, 10.5, 30.0], "elements": "O Si Si Si O O O Si O O O O O O O Si O O Si Si O O Si O O Si O O Si O Si O Si O Si O O O Si O O O O O Si Si O O O Si O O O O Si O O Si O O O O O Si O Si O Si Si Si O O O O Hf O O O Hf Hf O Hf O Hf Hf O O Hf O O O O Hf O O O O Hf Hf O O O Hf O O Hf O O O O Hf O Hf Hf O O Hf Hf Hf O O O O O O O O O Hf O O Hf Hf Hf Hf O O O O Hf O O O O Ta O O Cs O Cs O O O Ta O Ta O O O Ta Ta O O O O Ta O O", "tags": "000101011001010100111011011100010111100000010000100101010111101011000101121212111112222212121112122222221121222112121211212212111121221211222111111111111111111111111111", "positions_angstrom": [[7.743, 0.365, 5.624], [9.655, 6.299, 8.243], [7.18, 1.645, 6.499], [4.11, 6.934, 11.147], [1.966, 5.513, 5.826], [2.747, 3.988, 9.741], [10.245, 7.582, 7.458], [1.933, 8.824, 10.259], [1.082, 10.045, 10.881], [6.762, 8.245, 5.43], [7.498, 1.3, 8.077], [10.372, 1.774, 10.861], [8.402, 5.485, 7.592], [0.427, 3.639, 16.407], [0.429, 5.288, 8.165], [8.337, 8.936, 13.17], [3.124, 0.401, 6.851], [3.268, 7.054, 7.589], [9.967, 7.336, 11.029], [10.468, 4.692, 12.473], [7.774, 1.841, 11.39], [9.973, 4.476, 5.873], [2.788, 4.204, 11.347], [2.668, 1.452, 10.73], [5.882, 6.712, 7.417], [5.734, 7.549, 13.673], [4.89, 8.918, 13.852], [7.15, 10.114, 10.18], [1.796, 0.036, 7.721], [5.55, 1.588, 6.3], [4.544, 6.226, 8.175], [0.871, 7.624, 10.274], [3.195, 3.532, 8.267], [9.139, 6.676, 9.743], [9.253, 2.293, 11.898], [7.317, 10.17, 12.75], [9.507, 1.976, 13.439], [1.057, 1.199, 8.615], [6.973, 10.341, 8.626], [4.412, 6.795, 5.29], [4.245, 4.676, 7.793], [9.366, 8.758, 5.438], [4.045, 2.17, 8.376], [7.869, 3.478, 15.449], [7.913, 9.271, 6.019], [8.308, 4.665, 6.195], [7.144, 5.593, 5.392], [2.264, 9.379, 8.766], [9.241, 3.916, 11.712], [2.872, 6.86, 6.011], [5.365, 10.351, 8.268], [4.776, 6.444, 9.733], [7.734, 9.245, 7.668], [3.372, 8.326, 10.814], [6.051, 6.814, 5.805], [1.315, 3.993, 11.92], [7.751, 3.126, 6.169], [6.829, 0.522, 11.498], [9.166, 8.511, 11.795], [2.776, 0.302, 17.692], [0.345, 10.061, 17.621], [1.903, 3.441, 7.255], [5.512, 6.481, 14.866], [0.908, 4.65, 6.732], [10.276, 6.231, 12.139], [3.785, 1.535, 11.922], [0.64, 10.018, 6.75], [0.274, 8.526, 6.258], [4.538, 0.976, 7.418], [1.162, 1.039, 10.276], [1.712, 7.989, 5.62], [7.346, 7.71, 13.547], [6.428, 6.458, 20.232], [2.306, 5.602, 22.804], [7.249, 0.305, 19.176], [10.279, 2.107, 22.597], [0.963, 7.294, 21.032], [2.307, 9.103, 22.807], [4.803, 1.926, 20.545], [3.64, 4.018, 17.664], [0.626, 0.346, 20.904], [10.425, 5.594, 20.5], [10.399, 4.447, 14.037], [3.773, 9.102, 24.204], [6.437, 0.359, 23.102], [7.552, 2.11, 22.805], [5.025, 5.608, 22.62], [6.437, 7.356, 23.103], [7.677, 0.25, 17.181], [5.068, 0.356, 24.577], [4.093, 5.854, 18.556], [7.883, 3.859, 24.621], [7.518, 7.673, 18.95], [8.671, 1.769, 19.539], [1.097, 3.859, 20.986], [7.55, 9.108, 22.807], [9.103, 4.017, 20.589], [3.773, 2.101, 24.204], [9.03, 2.107, 24.185], [10.322, 7.357, 24.552], [7.881, 0.36, 24.62], [10.278, 5.606, 22.597], [3.772, 5.602, 24.202], [5.024, 9.107, 22.621], [0.58, 5.35, 18.574], [7.239, 5.334, 16.374], [2.625, 7.351, 24.62], [6.321, 6.906, 17.33], [2.625, 3.852, 24.62], [5.068, 7.353, 24.577], [1.193, 0.352, 23.085], [6.391, 0.695, 21.004], [10.447, 2.252, 20.463], [1.193, 3.852, 23.082], [5.92, 9.111, 19.281], [2.624, 0.351, 24.625], [7.504, 3.454, 19.58], [9.03, 5.606, 24.185], [9.19, 9.743, 16.456], [3.864, 3.563, 19.662], [10.323, 3.854, 24.553], [6.078, 3.819, 20.96], [10.32, 0.356, 24.553], [5.068, 3.855, 24.578], [3.912, 7.438, 20.77], [5.026, 2.109, 22.621], [1.937, 8.844, 19.245], [3.88, 8.383, 17.873], [10.56, 8.98, 20.331], [2.578, 5.437, 16.538], [2.307, 2.1, 22.806], [4.385, 6.721, 16.679], [1.192, 7.353, 23.082], [9.028, 9.106, 24.185], [4.742, 5.571, 20.446], [7.552, 5.607, 22.805], [3.759, 0.233, 20.386], [5.24, 4.492, 16.623], [7.883, 7.356, 24.619], [6.437, 3.858, 23.103], [10.278, 9.106, 22.597], [7.669, 4.692, 18.129], [6.046, 2.046, 18.874], [1.971, 8.5, 13.053], [1.364, 1.461, 17.079], [3.184, 8.131, 15.645], [5.294, 1.045, 11.471], [6.798, 4.398, 10.281], [3.859, 3.184, 12.062], [5.562, 1.442, 15.579], [8.632, 9.449, 19.732], [0.858, 7.556, 16.791], [3.361, 0.695, 13.212], [0.557, 5.656, 16.796], [3.151, 5.742, 11.635], [2.971, 9.422, 14.131], [8.575, 8.14, 17.305], [5.329, 6.994, 12.174], [10.136, 1.34, 15.955], [9.63, 3.018, 15.138], [2.083, 9.031, 17.179], [1.81, 10.212, 15.481], [9.159, 9.37, 14.452], [9.256, 5.722, 16.163], [0.923, 2.194, 18.694], [3.94, 8.958, 19.75], [9.195, 7.033, 19.886], [2.833, 2.552, 16.559]]}, "run_times": ["melt and quench of 2 cells with the learned potential PET-MAD, 64 runs (168 atoms): 2,110 to 6,771 s each on 4 vCPUs (AMD EPYC, Intel Xeon).", "r²SCAN relaxation, 128 runs (168 atoms): 144 to 1,174 s each on 16 vCPUs (AMD EPYC, Intel Xeon).", "HSE06 single point, 4 runs (168 atoms): 467 to 1,101 s each on 16 vCPUs (AMD EPYC)."]}